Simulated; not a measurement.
{"formula": "Ag3Bi3NpS8", "space_group": "R-3m", "property": "orbital make-up of the electronic states", "method": {"name": "r²SCAN, with Löwdin's projections of the states", "program": "our DFT code", "known_error": "In our tests on 61 crystals, our DFT code and VASP agreed within 0.05 eV on a centre and 1 point on a share nine times in ten, but another choice of orbitals often changes a share by 10 to 60% of itself, and typically moves a centre by 0.1 eV, or by 0.3 for an early metal's d and 0.7 for a metal's p."}, "notes": ["Our DFT code projects the states on free atoms' orbitals, made orthogonal by Löwdin's method, and our own script averages over energy, so counts and shares are approximate.", "The remaining notes are on the crystal's structure and ground state.", "A partly filled 5f shell has several states in r²SCAN, and a calculation can end in one that is up to 0.1 eV per atom above the lowest, with another gap and another ranking of the magnetic orders.", "The ground state's moments on neptunium are the spins alone, without the orbital moments that spin–orbit coupling brings. The real moments on neptunium, and their order, may be quite different, or they may vanish.", "r²SCAN puts the filled 5f levels of neptunium too high and the empty ones too low, so the real gap may be much wider than r²SCAN's.", "r²SCAN can choose the wrong magnetic order, or give one to a crystal that really has none."], "caution": "The crystal's structure or ground state is in some doubt; see the notes after the results.", "values": {"filled_shells": null, "shares_of_the_band_edges_percent": null}, "structure": {"cell": {"a": 8.108, "c": 18.572}, "sites": [["Ag", "9d", 0.5, 0, 0.5], ["Bi", "9e", 0.5, 0, 0], ["Np", "3a", 0, 0, 0], ["S", "6c", 0, 0, 0.2468], ["S", "18h", 0.1604, 0.8396, 0.0819]], "relaxed_in": "r²SCAN", "starting_structure": "a calculated one from the Alexandria database"}, "ground_state": {"method": "r²SCAN", "program": "our DFT code", "energy_above_hull_meV_per_atom": 8, "magnetic_order": "ferromagnetic", "kind_of_order_is_decided_in_this_method": false}, "notes_on_the_results": {"notes": ["A run for this analysis departs from the ground state's: the gap between the same k-points is 1.01 eV in place of 0.61. So one of the two isn't converged, or they are in different states. For that reason its figures, which follow, don't count as the crystal's values. Filled states per atom, of the shells that this analysis covers, with their centre, and in brackets their mean energies around the 10% and the 90% mark: Ag 4d, 9.8 electrons at −3.43 eV (−4.50 to −1.84); Bi 6s, 2.0 electrons at −10.43 eV (−13.97 to −3.28); Bi 6p, 2.1 electrons at −4.76 eV (−12.22 to −1.65); Np 6d, 2.3 electrons at −5.21 eV (−12.97 to −1.76); Np 5f, 4.0 electrons at −1.02 eV (−2.26 to −0.31); S 3p, 4.7 electrons at −2.89 eV (−5.02 to −0.97). Energies are from the valence-band top, and states are counted down to −12 eV, or −17 for Bi 6s, Bi 6p, Np 6d and S 3p. A shell may have gaps between its marks, and a little weight in a distant band can pull either one far out. The d shell of Np is wide enough to take in part of its neighbours' states, so its count can be too high. In reality the 5f states of Np are much changed by spin–orbit coupling and by correlation, which are left out, so their figures are only a rough guide.", "A run for this analysis departs from the ground state's: the gap between the same k-points is 1.01 eV in place of 0.61. So one of the two isn't converged, or they are in different states. For that reason its figures, which follow, don't count as the crystal's values. States within 0.3 eV of the valence-band top: 49% S 3p, 33% Np 5f, 10% Ag 4d, 4% Bi 6s, 1% Bi 6p and 1% Np 6d. The highest filled state itself is 52% S 3p, 26% Np 5f, 13% Ag 4d, 7% Bi 6s and 1% Bi 6p. States within 0.3 eV of the conduction-band bottom: 76% Np 5f, 14% S 3p, 5% Bi 6p, 1% Ag 4d and 4% in other orbitals. The lowest empty state itself is 97% Np 5f and 2% S 3p. The analysis covers only Ag 4d, Bi 6s, Bi 6p, Np 6d, Np 5f and S 3p, so any other shell, such as the s of Ag and Np, counts among the other orbitals, however large its part. The other spin's edge lies 0.33 eV below the top and 0.09 eV above the bottom. The top and the bottom have the same spin. In reality the 5f states of Np are much changed by spin–orbit coupling and by correlation, which are left out, so their figures are only a rough guide.", "The remaining notes are on the crystal's structure and ground state.", "The magnetic order is undecided, since the states that were compared may fill their orbitals differently."]}, "run_times": {"this_property": ["Our DFT code, r²SCAN single point with density of states, 2 runs (15 atoms, 9×9×9 k-mesh for the density of states, spin-polarised): 94 s (5×5×5 k-mesh) and 2.0 min (7×7×7 k-mesh) on 16 vCPUs (Intel Xeon)."]}}